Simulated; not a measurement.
{"formula": "Gd3Mg3CuGa2", "space_group": "P-62m", "property": "plasma frequency and Fermi velocity", "method": {"name": "r²SCAN", "program": "The DFT code and BoltzTraP2 26.3.1", "known_error": "In our tests on 28 metals, its plasma frequencies missed the measured ones by 13% in the median and were mostly too high, most of all in the magnets Fe and FeSn, at 1.7 and 2.6 times the measured."}, "notes": ["BoltzTraP2 interpolated the bands from 398 irreducible k-points. The sums over the Fermi surface are at 300 K, without spin–orbit coupling. The plasma frequency is Drude's, unscreened. All electrons are taken to have one mean free path λ, which isn't calculated. Correlations that make electrons heavier are left out.", "These are the figures of the magnetic order that is given, and can change much with that order.", "The remaining notes are on the crystal's structure and ground state.", "r²SCAN can choose the wrong magnetic order in a metal."], "values": {"plasma_frequency_eV": 2.33, "rms_fermi_velocity_1e5_m_per_s": 3.5, "resistivity_times_mean_free_path_1e-16_ohm_m2": 37.8, "lowest_plasma_frequency_eV": 1.48, "highest_plasma_frequency_eV": 3.45, "resistivity_times_mean_free_path_along_best_axis_1e-16_ohm_m2": 18.6, "resistivity_times_mean_free_path_along_worst_axis_1e-16_ohm_m2": 77.7}, "structure": {"cell": {"a": 7.319, "c": 4.372}, "sites": [["Gd", "3f", 0.4144, 0, 0], ["Mg", "3g", 0.7602, 0, 0.5], ["Cu", "1a", 0, 0, 0], ["Ga", "2d", "1/3", "2/3", 0.5]], "relaxed_in": "r²SCAN", "starting_structure": "a calculated one from the Open Quantum Materials Database"}, "ground_state": {"method": "r²SCAN", "program": "dft", "energy_above_hull_meV_per_atom": 0, "magnetic_order": "antiferromagnetic"}, "notes_on_the_results": {"notes": ["The plasma frequency is 1.48 eV in the ab plane and 3.45 along c, with a root mean square of 2.33. On their own k-mesh, these sums have 0.38 states per eV and atom at the Fermi level.", "The resistivity times λ is 77.7 × 10⁻¹⁶ Ω m² in the ab plane and 18.6 along c, with a harmonic mean of 37.8."]}, "run_times": {"this_property": ["r²SCAN single point with band energies, 5 runs (18 atoms, 240 k-points, spin-polarised): from 2.2 min to 5.9 min (both of those: bands at 320 k-points) on 16 vCPUs, summing to 17 min.", "BoltzTraP2, band interpolation and Boltzmann transport, 3 runs (18 atoms, 18 bands): from 6 s (57 irreducible k-points) to 7 s (398 irreducible k-points) on 4 vCPUs (AMD EPYC), summing to 20 s.", "Together these used 4.6 vCPU-hours."]}}